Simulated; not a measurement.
{"formula": "HgCd4Se5", "space_group": "P3m1", "property": "relaxed structure and formation energy", "method": {"name": "r²SCAN+rVV10", "program": "dft", "known_error": "On compounds with a large volume per atom in our tests, it missed measured formation enthalpies by 0.06 eV per atom and volumes by 1.7% on average. Its competing phases and elements may have used any of our builds. Put on one zero, their energies agreed within 0.13 meV per atom in nine of ten, but about one magnetic run in fifty ended in another state."}, "notes": ["A learned potential took the relaxation's first steps, and DFT finished it. No distortion of lower symmetry was looked for, except any that an order of spins or orbitals brings, so the crystal may be unstable against one.", "The values with spin–orbit coupling rest on a further run, with no atom moved. All the others leave it out.", "The hull is built from a list of measured and predicted phases of these elements, in the same method. Most of those were relaxed by a learned potential and then loosely by DFT, which in a few left the potential's cell as it was.", "A label such as Hg1 counts that element's sites, in the structure's order.", "The formation energy is relative to solid Hg, hcp Cd and trigonal Se.", "Our list of phases has no other structure of this formula, so none was compared.", "The relaxed crystal is itself among the listed phases, one from the Materials Project."], "caution": "Some of these results are doubtful; see the notes after them.", "structure": {"cell": {"a": 4.322, "c": 35.27}, "sites": [["Hg", "1a", 0, 0, 0], ["Hg", "1a", 0, 0, 0.2008], ["Cd", "1a", 0, 0, 0.4006], ["Cd", "1a", 0, 0, 0.6], ["Cd", "1a", 0, 0, 0.7995], ["Cd", "1b", "1/3", "2/3", 0.0998], ["Cd", "1b", "1/3", "2/3", 0.3008], ["Cd", "1b", "1/3", "2/3", 0.5003], ["Cd", "1b", "1/3", "2/3", 0.6997], ["Cd", "1b", "1/3", "2/3", 0.8991], ["Se", "1a", 0, 0, 0.0755], ["Se", "1a", 0, 0, 0.2763], ["Se", "1a", 0, 0, 0.4756], ["Se", "1a", 0, 0, 0.6751], ["Se", "1a", 0, 0, 0.8745], ["Se", "1b", "1/3", "2/3", 0.175], ["Se", "1b", "1/3", "2/3", 0.3759], ["Se", "1b", "1/3", "2/3", 0.5753], ["Se", "1b", "1/3", "2/3", 0.7748], ["Se", "1b", "1/3", "2/3", 0.9742]], "relaxed_in": "r²SCAN+rVV10", "before_relaxation": {"source": "a calculated one from the Materials Project", "space_group": "P3m1", "cell": {"a": 4.411, "c": 35.936}, "sites": [["Hg", "1a", 0, 0, 0], ["Hg", "1a", 0, 0, 0.2], ["Cd", "1a", 0, 0, 0.3999], ["Cd", "1a", 0, 0, 0.5999], ["Cd", "1a", 0, 0, 0.7999], ["Cd", "1b", "1/3", "2/3", 0.0997], ["Cd", "1b", "1/3", "2/3", 0.2999], ["Cd", "1b", "1/3", "2/3", 0.4999], ["Cd", "1b", "1/3", "2/3", 0.6999], ["Cd", "1b", "1/3", "2/3", 0.8997], ["Se", "1a", 0, 0, 0.0755], ["Se", "1a", 0, 0, 0.2755], ["Se", "1a", 0, 0, 0.475], ["Se", "1a", 0, 0, 0.675], ["Se", "1a", 0, 0, 0.875], ["Se", "1b", "1/3", "2/3", 0.1746], ["Se", "1b", "1/3", "2/3", 0.3751], ["Se", "1b", "1/3", "2/3", 0.575], ["Se", "1b", "1/3", "2/3", 0.775], ["Se", "1b", "1/3", "2/3", 0.9745]]}}, "values": {"formation_energy_eV_per_atom": -0.624, "energy_above_hull_meV_per_atom": 7, "cohesive_energy_eV_per_atom": 2.58, "band_gap_eV": 0.46, "gap_is_direct": true, "least_direct_gap_eV": 0.46, "density_g_per_cm3": 6.08, "volume_Å3_per_atom": 28.53, "magnetic_order": "none", "formation_energy_with_spin_orbit_eV_per_atom": -0.625, "band_gap_with_spin_orbit_eV": 0.36, "least_direct_gap_with_spin_orbit_eV": 0.36, "dimensions_of_bonding": 3, "is_polar": true, "nearest_neighbours_Å": {"Cd–Se": 2.64, "Hg–Se": 2.66}, "neighbours": {"Hg1 and Hg2": "4 Se at 2.66 Å [HgSe₄ tetrahedron]", "Cd1, Cd2, Cd3, Cd4, Cd5, Cd6, Cd7 and Cd8": "4 Se at 2.64 to 2.65 Å [CdSe₄ tetrahedron]", "Se1 and Se2": "3 Cd at 2.64 Å and 1 Hg at 2.66 Å", "Se3, Se4, Se5, Se7, Se8 and Se9": "4 Cd at 2.64 to 2.65 Å", "Se6 and Se10": "1 Cd at 2.65 Å and 3 Hg at 2.66 Å"}, "lowest_mixture_of_other_formulas": [{"formula": "CdSe", "space_group": "P6_3mc", "share_of_atoms": 0.8, "formation_energy_eV_per_atom": -0.726, "structure_is_from": "the Materials Project"}, {"formula": "HgSe", "space_group": "P3_221", "share_of_atoms": 0.2, "formation_energy_eV_per_atom": -0.254, "structure_is_from": "the Materials Project"}], "energy_above_that_mixture_meV_per_atom": 7}, "notes_on_the_results": {"notes": ["With a gap as narrow as this crystal's, r²SCAN+rVV10 can put the wrong valley lowest, as it does in Ge.", "Through its 4 Se, each Hg shares corners with 6 Hg (Hg–Se–Hg 109°) and 6 Cd. Through its 4 Se, each Cd shares corners with 0 to 6 Hg and 6 to 12 Cd (Cd–Se–Cd 109 to 110°).", "The HgSe in the mixture lies 24 meV per atom below its usual form, which is in space group F-43m (COD 9000047).", "No moments survive from a start with parallel spins.", "The band gap is direct, at Γ.", "Spin–orbit coupling changes the gap by at most a third, and on average narrows the direct gaps by under a third of the least one, so the bands are taken not to be inverted by it. Its band edges weren't searched for again with spin–orbit coupling, so its gap with that may be too wide.", "In r²SCAN+rVV10, a gap as narrow as this crystal's is often half the real one, or less."]}, "run_times": {"relaxation_and_ground_state": ["r²SCAN+rVV10 single point, 2 runs (20 atoms): 27 s (36 k-points) and 55 s (27 k-points, spin-polarised) on 4 vCPUs (AMD EPYC).", "r²SCAN+rVV10 single point, 2 runs (20 atoms): 25 s (144 k-points) and 35 s (200 k-points) on 16 vCPUs (AMD EPYC).", "r²SCAN+rVV10 relaxation (20 atoms, 49 k-points, 5 steps): 21 s on 16 vCPUs (AMD EPYC).", "r²SCAN+rVV10 single point with band energies (20 atoms, 49 k-points, bands at 46 k-points): 39 s on 16 vCPUs (AMD EPYC).", "r²SCAN+rVV10 single point with band energies (20 atoms, 49 k-points, bands at 3 k-points): 37 s on 4 vCPUs (AMD EPYC).", "r²SCAN+rVV10+SOC single point with band energies (20 atoms, 36 k-points, bands at 7 k-points): 39 s on 16 vCPUs (AMD EPYC).", "Together these used 50 vCPU-minutes."]}}